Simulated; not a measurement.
{"formula": "Ag2Al2SeS3", "space_group": "C2", "property": "point defect", "of": {"defect": "F on S's site", "site": ["S", "4c", 0.2508, 0.267, 0.7026]}, "method": {"name": "HSE06 supercell at one k-point, with the atoms held where r²SCAN left them after a search in PBEsol, and corrected for its size", "program": "VASP 6.6.1, with our DFT code for the band gap and the permittivities, and pydefect 0.10.1 for the correction", "known_error": "Twenty donors' levels were 0.13 eV from measured ones on average, but the eight deeper than 0.1 eV were 0.3 off and the worst 1.2."}, "notes": ["Charges from +1 to −1 were calculated, in a supercell of 48 atoms whose images lie 10.5 Å apart. There, at one mean-value k-point, away from Γ, VASP relaxed eleven defect structures with PBEsol, and then, with r²SCAN, the best at each charge that the defect held. A relaxation stops, often at its first step in the second functional, once it is predicted to gain under 4 meV more in the first or 8 meV in the second, and that gain is counted. One that runs out of steps may have up to 50 meV left. The size correction (after Kumagai and Oba) uses a static permittivity of 7.7 to 8.0 by axis. Of two sites it is on the one that is lowest at a charge of +1, by 0.03 eV in PBEsol. Its other charges were started only there, and on another site its levels may differ.", "Only the nearest neighbours are listed, so longer bonds may be left out.", "The remaining notes are on the crystal's structure and ground state.", "r²SCAN puts Cu's and Ag's filled d levels too high, so such a compound's gap is typically 0.6 to 1.1 eV too narrow, and can close."], "caution": "Some of these results are doubtful; see the notes after them.", "structure": {"cell": {"a": 11.923, "b": 5.751, "c": 5.847, "beta": 118.53}, "sites": [["Ag", "4c", 0.1339, 0, 0.871], ["Al", "4c", 0.127, 0.5177, 0.3822], ["Se", "2a", 0, 0.2957, 0], ["S", "2b", 0, 0.7198, 0.5], ["S", "4c", 0.2508, 0.267, 0.7026]], "relaxed_in": "r²SCAN", "starting_structure": "a calculated one from the Open Quantum Materials Database"}, "values": {"host_band_gap_eV": 2.91, "stable_charges": [1, -1], "transition_levels": [{"charges": "+1/-1", "above_valence_band_eV": 2.22, "below_conduction_band_eV": 0.69}]}, "ground_state": {"method": "r²SCAN", "program": "our DFT code", "energy_above_hull_meV_per_atom": 3, "magnetic_order": "none"}, "notes_on_the_results": {"notes": ["VASP then ran HSE06 on four of the defect's structures and on the perfect cell, with the atoms held. Those are the states that were stable in r²SCAN or might become so, and the hybrid hasn't tested any other charge. The valence-band top is the perfect cell's highest level, moved by r²SCAN's step from its k-point to the true top, and the gap of 2.9 eV is HSE06's by our DFT code.", "As the Fermi level rises through the gap, the defect's charge goes from +1 to −1. (+1/−1) lies 2.22 eV above the valence-band top and 0.69 eV below the conduction-band bottom. It takes more than one electron at once (negative U), and there the charge 0 lies 0.44 eV higher.", "Counting from the valence-band top, the study from r²SCAN's energies, in the same gap, has (+1/−1) at 2.10 eV.", "At a charge of +1, it has 2 Al at 1.86 Å, where S had 2 Al at 2.26 Å and 2 Ag at 2.57 Å (of which 2 Ag are now 3.75 to 3.91 Å away), and lies 0.8 Å off the site, and 2 Ag atoms have moved 0.6 to 0.7 Å away from the defect's site. At a charge of −1, it has 2 Al at 1.75 to 1.95 Å, where S had 2 Al at 2.26 Å and 2 Ag at 2.57 Å (of which 2 Ag are now 3.03 to 3.15 Å away), and lies 1.4 Å off the site, and 2 Ag atoms have moved 0.7 to 0.8 Å towards the defect's site.", "HSE06 often makes so wide a gap too narrow, by a few tenths of an eV or, in the widest, by over 2 eV, so levels may lie further from one edge or both than is given, and one just inside the true gap may be missed."]}, "run_times": {"this_property": ["Our DFT code, r²SCAN single point (8 atoms, 60 k-points): 9 s on 4 vCPUs (AMD EPYC).", "Our DFT code, HSE06 single point with band energies (8 atoms, 60 k-points, bands at 3 k-points): 57 s on 16 vCPUs (AMD EPYC).", "Our DFT code, r²SCAN single point with band energies (8 atoms, 5×5×5 k-mesh, bands at 4 k-points): 13 s on 4 vCPUs (AMD EPYC).", "Our DFT code, r²SCAN DFPT Γ-point phonons, permittivity and Born charges with their ground state (8 atoms, 96 k-points, further k-points of its own for the field's response): 37 s on 16 vCPUs (AMD EPYC).", "pydefect, finite-size charge corrections, 16 runs: 2 to 3 s each on 4 vCPUs (AMD EPYC), summing to 33 s.", "Its runs, timed or not, include those on the perfect crystal, and the semilocal search for the defect's structures."]}}